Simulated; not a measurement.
{"material": "amorphous Zr₆₇W₂₈Si₅", "nominal_atomic_percent": {"Si": 5.0, "W": 28.0, "Zr": 67.0}, "how_its_cells_were_made": "The learned potential PET-MAD-S 1.6 cooled 6 melts of about 100 atoms (starting temperature 2600 to 3000 K) at 29 to 33 K/ps, with its pressure corrected to DFT's, to 45% of their starting temperature, and then to 300 K in a few ps. VASP, in r²SCAN at one k-point, without spin, then relaxed each glass's atoms and volume at 0 K. So fast a quench leaves more disorder than a real glass has, and the composition may really crystallise or unmix.", "cell": "Number 1 of 5. One cell's values scatter about the glass's.", "atoms_in_the_cell": {"Si": 5, "W": 28, "Zr": 67}, "structure": {"method": "A learned potential's quench, relaxed in r²SCAN by VASP.", "cubic_cell_side_angstrom": 12.753, "positions_angstrom": {"Si": [[9.79, 7.73, 12.68], [5.83, 5.64, 9.93], [10.04, 8.43, 5.0], [0.55, 10.06, 5.62], [12.13, 10.67, 10.29]], "W": [[3.49, 6.55, 10.54], [2.01, 5.4, 6.43], [1.4, 6.85, 8.67], [5.68, 6.56, 12.36], [2.47, 9.1, 3.83], [9.98, 3.63, 3.95], [7.91, 6.36, 1.08], [12.36, 5.12, 7.97], [4.12, 6.05, 7.96], [6.33, 1.35, 6.84], [6.6, 10.29, 2.64], [0.67, 12.49, 6.32], [12.16, 1.76, 4.62], [5.94, 0.19, 2.1], [8.51, 12.25, 7.11], [3.43, 8.62, 9.07], [10.7, 3.22, 6.71], [5.76, 8.16, 6.86], [7.73, 3.52, 6.42], [2.03, 3.85, 0.85], [11.16, 0.73, 7.16], [11.1, 11.47, 2.09], [1.65, 2.06, 11.56], [7.85, 10.26, 8.43], [9.42, 4.13, 1.38], [3.82, 1.2, 10.65], [2.88, 11.21, 5.53], [4.98, 9.34, 4.69]], "Zr": [[7.42, 7.58, 4.04], [12.42, 4.83, 5.04], [7.38, 4.81, 3.8], [5.05, 10.68, 7.44], [1.72, 6.44, 3.47], [7.85, 10.05, 5.53], [3.79, 11.3, 2.55], [0.85, 5.23, 11.04], [4.05, 9.03, 12.15], [8.93, 1.43, 5.21], [11.78, 12.73, 12.23], [3.81, 1.59, 1.05], [10.28, 6.38, 2.93], [0.74, 0.28, 9.33], [6.32, 1.51, 11.87], [6.0, 8.57, 9.82], [1.46, 10.33, 8.24], [1.66, 9.44, 1.29], [12.32, 7.64, 6.52], [1.91, 11.88, 12.19], [12.02, 2.92, 12.47], [5.73, 2.99, 9.04], [3.87, 11.22, 10.09], [12.39, 4.15, 2.28], [0.89, 1.38, 1.71], [11.03, 10.57, 7.74], [11.61, 9.73, 0.14], [7.59, 2.3, 1.74], [12.45, 6.86, 0.64], [7.24, 8.97, 0.1], [5.71, 12.18, 4.97], [9.68, 5.73, 5.97], [10.88, 11.44, 4.83], [10.06, 12.6, 9.78], [2.8, 6.53, 0.57], [9.38, 4.86, 8.94], [4.53, 6.24, 4.84], [1.28, 8.65, 11.1], [0.86, 11.73, 3.41], [8.25, 7.01, 10.55], [4.91, 8.02, 2.15], [11.39, 7.56, 9.93], [5.47, 11.55, 12.63], [8.67, 2.03, 8.56], [7.36, 4.33, 11.81], [3.02, 0.98, 4.52], [10.57, 1.39, 2.21], [0.97, 2.58, 6.75], [3.51, 0.64, 7.71], [6.81, 5.82, 7.26], [5.05, 4.66, 1.78], [2.71, 8.22, 6.32], [9.28, 2.17, 11.73], [12.31, 8.77, 3.36], [8.71, 12.08, 0.33], [4.11, 3.98, 11.65], [9.36, 9.32, 2.39], [2.38, 3.57, 3.68], [10.38, 5.19, 11.79], [4.29, 3.52, 6.4], [11.77, 2.72, 9.46], [6.78, 12.45, 9.62], [2.35, 3.71, 9.01], [5.8, 2.3, 4.06], [8.37, 12.16, 3.31], [9.07, 8.03, 7.66], [9.35, 9.9, 10.74]]}}, "density": {"method": "The volume that VASP's r²SCAN gave after the learned potential's quench.", "known_error": "Against 31 measured amorphous metals it was 3% high on average, and its root-mean-square error in a change was 9%.", "g_per_cm3": 9.13}, "resistivity": {"method": "Calculated by the Kubo–Greenwood formula, in r²SCAN without spin, by our plane-wave PAW DFT code, at 500 eV on a shifted 3×3×3 mesh. The formula's delta function is broadened to a half-width of 0.1 eV at 1/e of its height. The conductivity is averaged over the axes. The structure is VASP's relaxed one, with no thermal motion, so the temperature enters only by the Fermi function. Spin–orbit coupling, localisation beyond the cell, and a real sample's impurities, voids and surfaces are left out.", "known_error": "It narrowly missed our bar on 93 measured amorphous metals with under 40% of Mn, Fe and Co. It was about 10% low on average, and the root-mean-square error of the logarithm was 26% (32% among films), against 53% for one constant. By a split made afterwards, the 71 that are based on transition metals give 21% against 28%, with 83% of clearly different pairs in the right order, where our bar is 85%. All ten that measure over 300 µΩ cm came out at 0.4 to 0.7 of that. Only one of the 93 held nitrogen, and none was a boride or phosphide of an early transition metal.", "at_300_k_microohm_cm": 146.0, "at_other_broadenings_microohm_cm": {"0.05 eV": 147.0, "0.2 eV": 143.0, "0.4 eV": 140.0}, "notes_on_the_results": {"cautions": ["Among the checked alloys that were calculated at 100 to 200 µΩ cm, one constant did as well as this method (22%), so a small difference from another such alloy may not be real."]}}, "density_of_states": {"method": "Our sums over the same levels, in r²SCAN without spin, by our plane-wave PAW DFT code, each broadened by exp(−x²/s²) with s = 0.15 eV, and counting both spins.", "known_error": "It wasn't checked against measurements. A measured Sommerfeld coefficient is larger than the bare one, by the electrons' coupling to vibrations and spins.", "at_the_fermi_level_per_ev_and_atom": 0.98}, "run_times": ["r²SCAN ground state and Kubo–Greenwood sums in our DFT code (100 atoms): 408 s on 16 vCPUs (AMD EPYC)."]}